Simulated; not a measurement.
{"formula": "MgSe2", "space_group": "P6_3/mmc", "property": "electric field gradients and quadrupole couplings", "method": {"name": "r²SCAN+rVV10", "program": "dft", "known_error": "In our tests on 74 crystals, 83 quadrupole couplings of various elements lay typically 10% from the measured ones, and within 25% four times in five, though small ones can be far off."}, "notes": ["The gradients are for atoms at rest. Vzz is the tensor's principal value of largest size. A coupling is the size of eQVzz/h, for the isotope's tabulated quadrupole moment Q (Stone, IAEA, INDC(NDS)-0833, 2021)."], "caution": "The crystal's structure or ground state is in some doubt; see the notes after the results.", "structure": {"cell": {"a": 4.151, "c": 9.848}, "sites": [["Mg", "2a", 0, 0, 0], ["Se", "4f", "1/3", "2/3", 0.1293]], "relaxed_in": "r²SCAN+rVV10", "starting_structure": "a calculated one from the Alexandria database"}, "values": {"sites": {"Mg": {"Vzz_1e21_V_per_m2": 0.48, "asymmetry": 0.0, "Vzz_axis": "along c", "isotope": "25Mg", "quadrupole_coupling_size_MHz": 2.3, "highest_NQR_line_MHz": 0.69}, "Se": {"Vzz_1e21_V_per_m2": 55.0, "asymmetry": 0.0}}}, "ground_state": {"method": "r²SCAN+rVV10", "program": "dft", "energy_above_hull_meV_per_atom": 131, "magnetic_order": "none"}, "notes_on_the_results": {"notes": ["The remaining notes are on the crystal's structure and ground state.", "The crystal lies 131 meV per atom above another structure of this formula, one from the Materials Project in space group Pa-3.", "In r²SCAN+rVV10, a gap as narrow as this crystal's is often half the real one, or less."]}, "run_times": {"this_property": ["r²SCAN+rVV10 single point with electric field gradients (6 atoms, 324 k-points): 12 s on 4 vCPUs (Intel Xeon)."]}}